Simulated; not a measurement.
{"formula": "Rb7GdFe6O2(PO4)8", "space_group": "P-1", "property": "infrared spectrum", "method": {"name": "r²SCAN+U (U = 2.5 eV on Fe), from the harmonic vibrations at Γ and the Born charges, with those charges from Berry phases, and with the electronic permittivity in HSE06", "program": "dft", "known_error": "In our tests of r²SCAN on 200 measured infrared and Raman lines of 41 crystals, half of the frequencies were within 1.6% and nine in ten within 7%, soft ones worst, but no intensity was compared with a measurement; none of those tests was on a magnet."}, "notes": ["In our tests HSE06's electronic permittivity was 5% below the measured one in MnO, and 7 to 25% below PBEsol+U's in four oxides.", "By symmetry, the optical modes are 81Ag, seen in Raman spectra alone; and 84Au, seen in infrared spectra alone.", "Only a few kinds of bond are examined in naming a mode's motion, so it may also stretch others.", "The magnetic order has less symmetry than the atoms, and the modes are averaged over its domains, so any splitting that it causes is left out.", "The lines are at their harmonic, transverse frequencies. Stability away from Γ wasn't calculated. Intensities are areas, averaged over directions and for a mole of the formula as it's written. A relative one has the largest as 100, and is null where symmetry forbids the line. Only the main shares of the kinetic energy are given.", "The remaining notes are on the crystal's structure and ground state.", "In our tests on oxides, the gap in r²SCAN with a U missed measured ones by 0.5 eV on average, and was about as often too wide as too narrow.", "r²SCAN+U can choose the wrong magnetic order, or give one to a crystal that really has none."], "caution": "The crystal's structure or ground state is in some doubt; see the notes after the results.", "structure": {"cell": {"a": 9.302, "b": 9.922, "c": 10.036, "alpha": 91.93, "beta": 94.23, "gamma": 115.96}, "sites": [["Rb", "1a", 0, 0, 0], ["Rb", "2i", 0.1271, 0.9767, 0.3752], ["Rb", "2i", 0.1827, 0.44, 0.9054], ["Rb", "2i", 0.4248, 0.7911, 0.6578], ["Gd", "1g", 0, 0.5, 0.5], ["Fe", "2i", 0.3359, 0.0935, 0.754], ["Fe", "2i", 0.3426, 0.422, 0.2776], ["Fe", "2i", 0.3448, 0.8933, 0.0325], ["P", "2i", 0.0593, 0.7576, 0.7795], ["P", "2i", 0.2902, 0.3326, 0.572], ["P", "2i", 0.3029, 0.7319, 0.3053], ["P", "2i", 0.4088, 0.2309, 0.0382], ["O", "2i", 0.0789, 0.6273, 0.7104], ["O", "2i", 0.1159, 0.2674, 0.2247], ["O", "2i", 0.126, 0.7837, 0.9286], ["O", "2i", 0.1504, 0.9021, 0.705], ["O", "2i", 0.1636, 0.392, 0.5536], ["O", "2i", 0.2046, 0.7099, 0.4255], ["O", "2i", 0.215, 0.1754, 0.6268], ["O", "2i", 0.2403, 0.8036, 0.1968], ["O", "2i", 0.2842, 0.5793, 0.2465], ["O", "2i", 0.3155, 0.2167, 0.8993], ["O", "2i", 0.3206, 0.0849, 0.1081], ["O", "2i", 0.3455, 0.3122, 0.4335], ["O", "2i", 0.4067, 0.3651, 0.1174], ["O", "2i", 0.414, 0.7331, 0.9712], ["O", "2i", 0.4327, 0.0075, 0.8764], ["O", "2i", 0.4297, 0.4415, 0.6695], ["O", "2i", 0.4816, 0.8366, 0.3546]], "relaxed_in": "r²SCAN+U (U = 2.5 eV on Fe)", "starting_structure": "a calculated one from the Materials Project"}, "values": {"infrared_active_lines": 84, "strongest_line_cm-1": 1033, "its_intensity_km_per_mol": 5630, "total_intensity_km_per_mol": 43368, "highest_polar_longitudinal_frequency_cm-1": 1172, "lines": [{"frequency_cm-1": 26, "symmetry": "Au", "relative_intensity": 1, "raman_active": false, "kinetic_energy": "Rb 87%"}, {"frequency_cm-1": 31, "symmetry": "Au", "relative_intensity": 0, "raman_active": false, "kinetic_energy": "Rb 87%"}, {"frequency_cm-1": 33, "symmetry": "Ag", "relative_intensity": null, "raman_active": true, "kinetic_energy": "Rb 93%"}, {"frequency_cm-1": 37, "symmetry": "Ag", "relative_intensity": null, "raman_active": true, "kinetic_energy": "Rb 93%"}, {"frequency_cm-1": 47, "symmetry": "Au", "relative_intensity": 0, "raman_active": false, "kinetic_energy": "Rb 89%"}, {"frequency_cm-1": 48, "symmetry": "Ag", "relative_intensity": null, "raman_active": true, "kinetic_energy": "Rb 49%, O 38%"}, {"frequency_cm-1": 50, "symmetry": "Au", "relative_intensity": 0, "raman_active": false, "kinetic_energy": "Rb 79%"}, {"frequency_cm-1": 50, "symmetry": "Ag", "relative_intensity": null, "raman_active": true, "kinetic_energy": "Rb 57%, O 28%"}, {"frequency_cm-1": 52, "symmetry": "Au", "relative_intensity": 0, "raman_active": false, "kinetic_energy": "Rb 79%"}, {"frequency_cm-1": 55, "symmetry": "Ag", "relative_intensity": null, "raman_active": true, "kinetic_energy": "Rb 81%"}, {"frequency_cm-1": 61, "symmetry": "Au", "relative_intensity": 0, "raman_active": false, "kinetic_energy": "Rb 48%, O 32%"}, {"frequency_cm-1": 64, "symmetry": "Ag", "relative_intensity": null, "raman_active": true, "kinetic_energy": "O 60%, Rb 24%"}, {"frequency_cm-1": 67, "symmetry": "Au", "relative_intensity": 0, "raman_active": false, "kinetic_energy": "Rb 63%, O 19%"}, {"frequency_cm-1": 70, "symmetry": "Ag", "relative_intensity": null, "raman_active": true, "kinetic_energy": "Rb 90%"}, {"frequency_cm-1": 74, "symmetry": "Au", "relative_intensity": 2, "raman_active": false, "kinetic_energy": "Rb 57%, O 26%"}, {"frequency_cm-1": 78, "symmetry": "Ag", "relative_intensity": null, "raman_active": true, "kinetic_energy": "Rb 94%"}, {"frequency_cm-1": 79, "symmetry": "Au", "relative_intensity": 0, "raman_active": false, "kinetic_energy": "Rb 50%, O 29%"}, {"frequency_cm-1": 81, "symmetry": "Ag", "relative_intensity": null, "raman_active": true, "kinetic_energy": "Rb 79%"}, {"frequency_cm-1": 81, "symmetry": "Au", "relative_intensity": 0, "raman_active": false, "kinetic_energy": "Rb 89%"}, {"frequency_cm-1": 83, "symmetry": "Au", "relative_intensity": 0, "raman_active": false, "kinetic_energy": "Rb 63%, O 22%"}, {"frequency_cm-1": 87, "symmetry": "Ag", "relative_intensity": null, "raman_active": true, "kinetic_energy": "Rb 78%, O 16%"}, {"frequency_cm-1": 90, "symmetry": "Au", "relative_intensity": 1, "raman_active": false, "kinetic_energy": "Rb 58%, O 26%"}, {"frequency_cm-1": 96, "symmetry": "Ag", "relative_intensity": null, "raman_active": true, "kinetic_energy": "Rb 53%, O 29%"}, {"frequency_cm-1": 98, "symmetry": "Au", "relative_intensity": 0, "raman_active": false, "kinetic_energy": "Rb 43%, O 32%"}, {"frequency_cm-1": 98, "symmetry": "Ag", "relative_intensity": null, "raman_active": true, "kinetic_energy": "O 47%, Rb 38%"}, {"frequency_cm-1": 104, "symmetry": "Au", "relative_intensity": 0, "raman_active": false, "kinetic_energy": "O 44%, Rb 27%, Gd 15%"}, {"frequency_cm-1": 107, "symmetry": "Ag", "relative_intensity": null, "raman_active": true, "kinetic_energy": "O 65%, P 22%", "motion": "shifts PO₄ groups"}, {"frequency_cm-1": 110, "symmetry": "Au", "relative_intensity": 1, "raman_active": false, "kinetic_energy": "O 50%, Rb 27%"}, {"frequency_cm-1": 113, "symmetry": "Au", "relative_intensity": 0, "raman_active": false, "kinetic_energy": "Rb 48%, O 28%"}, {"frequency_cm-1": 113, "symmetry": "Ag", "relative_intensity": null, "raman_active": true, "kinetic_energy": "O 58%, Rb 25%"}, {"frequency_cm-1": 118, "symmetry": "Au", "relative_intensity": 1, "raman_active": false, "kinetic_energy": "Rb 56%, O 27%"}, {"frequency_cm-1": 118, "symmetry": "Ag", "relative_intensity": null, "raman_active": true, "kinetic_energy": "O 62%"}, {"frequency_cm-1": 128, "symmetry": "Au", "relative_intensity": 0, "raman_active": false, "kinetic_energy": "O 44%, Fe 22%, P 16%"}, {"frequency_cm-1": 132, "symmetry": "Ag", "relative_intensity": null, "raman_active": true, "kinetic_energy": "O 69%"}, {"frequency_cm-1": 133, "symmetry": "Ag", "relative_intensity": null, "raman_active": true, "kinetic_energy": "O 59%, Fe 26%"}, {"frequency_cm-1": 135, "symmetry": "Au", "relative_intensity": 2, "raman_active": false, "kinetic_energy": "O 64%"}, {"frequency_cm-1": 141, "symmetry": "Au", "relative_intensity": 2, "raman_active": false, "kinetic_energy": "Gd 48%, O 35%"}, {"frequency_cm-1": 144, "symmetry": "Ag", "relative_intensity": null, "raman_active": true, "kinetic_energy": "O 62%, P 18%, Fe 16%", "motion": "shifts PO₄ groups"}, {"frequency_cm-1": 148, "symmetry": "Au", "relative_intensity": 0, "raman_active": false, "kinetic_energy": "O 75%", "motion": "turns PO₄ groups"}, {"frequency_cm-1": 149, "symmetry": "Au", "relative_intensity": 0, "raman_active": false, "kinetic_energy": "O 42%, Gd 19%, Fe 17%"}, {"frequency_cm-1": 151, "symmetry": "Ag", "relative_intensity": null, "raman_active": true, "kinetic_energy": "O 73%"}, {"frequency_cm-1": 154, "symmetry": "Au", "relative_intensity": 2, "raman_active": false, "kinetic_energy": "O 58%, Fe 19%, P 15%"}, {"frequency_cm-1": 161, "symmetry": "Ag", "relative_intensity": null, "raman_active": true, "kinetic_energy": "O 58%, Fe 32%"}, {"frequency_cm-1": 163, "symmetry": "Au", "relative_intensity": 0, "raman_active": false, "kinetic_energy": "O 66%"}, {"frequency_cm-1": 164, "symmetry": "Au", "relative_intensity": 0, "raman_active": false, "kinetic_energy": "O 81%", "motion": "turns PO₄ groups"}, {"frequency_cm-1": 166, "symmetry": "Ag", "relative_intensity": null, "raman_active": true, "kinetic_energy": "O 71%"}, {"frequency_cm-1": 174, "symmetry": "Ag", "relative_intensity": null, "raman_active": true, "kinetic_energy": "O 53%, Fe 31%"}, {"frequency_cm-1": 175, "symmetry": "Au", "relative_intensity": 0, "raman_active": false, "kinetic_energy": "O 50%, Fe 30%, P 16%"}, {"frequency_cm-1": 181, "symmetry": "Ag", "relative_intensity": null, "raman_active": true, "kinetic_energy": "O 76%"}, {"frequency_cm-1": 184, "symmetry": "Au", "relative_intensity": 2, "raman_active": false, "kinetic_energy": "O 69%"}, {"frequency_cm-1": 190, "symmetry": "Ag", "relative_intensity": null, "raman_active": true, "kinetic_energy": "O 68%, P 24%", "motion": "shifts PO₄ groups"}, {"frequency_cm-1": 195, "symmetry": "Ag", "relative_intensity": null, "raman_active": true, "kinetic_energy": "O 71%, Fe 18%"}, {"frequency_cm-1": 195, "symmetry": "Au", "relative_intensity": 1, "raman_active": false, "kinetic_energy": "O 74%, Fe 20%", "motion": "turns PO₄ groups"}, {"frequency_cm-1": 199, "symmetry": "Au", "relative_intensity": 5, "raman_active": false, "kinetic_energy": "O 57%, Fe 30%"}, {"frequency_cm-1": 203, "symmetry": "Ag", "relative_intensity": null, "raman_active": true, "kinetic_energy": "O 61%, Fe 29%"}, {"frequency_cm-1": 204, "symmetry": "Ag", "relative_intensity": null, "raman_active": true, "kinetic_energy": "O 59%, Fe 30%"}, {"frequency_cm-1": 210, "symmetry": "Ag", "relative_intensity": null, "raman_active": true, "kinetic_energy": "O 60%, Fe 34%"}, {"frequency_cm-1": 213, "symmetry": "Ag", "relative_intensity": null, "raman_active": true, "kinetic_energy": "Fe 47%, O 46%"}, {"frequency_cm-1": 214, "symmetry": "Au", "relative_intensity": 2, "raman_active": false, "kinetic_energy": "O 68%, Gd 15%"}, {"frequency_cm-1": 215, "symmetry": "Au", "relative_intensity": 3, "raman_active": false, "kinetic_energy": "O 64%, Fe 25%"}, {"frequency_cm-1": 223, "symmetry": "Au", "relative_intensity": 6, "raman_active": false, "kinetic_energy": "O 52%, Fe 28%"}, {"frequency_cm-1": 226, "symmetry": "Au", "relative_intensity": 11, "raman_active": false, "kinetic_energy": "O 70%"}, {"frequency_cm-1": 227, "symmetry": "Ag", "relative_intensity": null, "raman_active": true, "kinetic_energy": "O 59%, Fe 31%"}, {"frequency_cm-1": 228, "symmetry": "Au", "relative_intensity": 4, "raman_active": false, "kinetic_energy": "O 62%, Fe 25%"}, {"frequency_cm-1": 230, "symmetry": "Ag", "relative_intensity": null, "raman_active": true, "kinetic_energy": "O 70%, P 17%"}, {"frequency_cm-1": 238, "symmetry": "Ag", "relative_intensity": null, "raman_active": true, "kinetic_energy": "O 47%, Fe 45%"}, {"frequency_cm-1": 242, "symmetry": "Au", "relative_intensity": 4, "raman_active": false, "kinetic_energy": "O 56%, Fe 30%"}, {"frequency_cm-1": 251, "symmetry": "Au", "relative_intensity": 0, "raman_active": false, "kinetic_energy": "O 63%, Fe 31%"}, {"frequency_cm-1": 252, "symmetry": "Ag", "relative_intensity": null, "raman_active": true, "kinetic_energy": "O 58%, Fe 36%"}, {"frequency_cm-1": 260, "symmetry": "Ag", "relative_intensity": null, "raman_active": true, "kinetic_energy": "O 70%, Fe 26%"}, {"frequency_cm-1": 261, "symmetry": "Au", "relative_intensity": 3, "raman_active": false, "kinetic_energy": "O 59%, Fe 33%"}, {"frequency_cm-1": 273, "symmetry": "Au", "relative_intensity": 0, "raman_active": false, "kinetic_energy": "O 78%, Fe 17%", "motion": "turns PO₄ groups"}, {"frequency_cm-1": 274, "symmetry": "Ag", "relative_intensity": null, "raman_active": true, "kinetic_energy": "O 70%, Fe 17%"}, {"frequency_cm-1": 275, "symmetry": "Au", "relative_intensity": 6, "raman_active": false, "kinetic_energy": "O 64%, Fe 32%"}, {"frequency_cm-1": 290, "symmetry": "Ag", "relative_intensity": null, "raman_active": true, "kinetic_energy": "O 69%, Fe 20%"}, {"frequency_cm-1": 295, "symmetry": "Ag", "relative_intensity": null, "raman_active": true, "kinetic_energy": "O 65%, Fe 27%"}, {"frequency_cm-1": 306, "symmetry": "Au", "relative_intensity": 13, "raman_active": false, "kinetic_energy": "O 51%, Fe 37%"}, {"frequency_cm-1": 307, "symmetry": "Ag", "relative_intensity": null, "raman_active": true, "kinetic_energy": "Fe 48%, O 44%"}, {"frequency_cm-1": 316, "symmetry": "Au", "relative_intensity": 6, "raman_active": false, "kinetic_energy": "O 51%, Fe 39%"}, {"frequency_cm-1": 325, "symmetry": "Au", "relative_intensity": 19, "raman_active": false, "kinetic_energy": "O 53%, Fe 39%"}, {"frequency_cm-1": 328, "symmetry": "Ag", "relative_intensity": null, "raman_active": true, "kinetic_energy": "O 62%, Fe 32%"}, {"frequency_cm-1": 335, "symmetry": "Au", "relative_intensity": 10, "raman_active": false, "kinetic_energy": "O 63%, Fe 31%"}, {"frequency_cm-1": 342, "symmetry": "Ag", "relative_intensity": null, "raman_active": true, "kinetic_energy": "O 63%, Fe 30%"}, {"frequency_cm-1": 350, "symmetry": "Au", "relative_intensity": 31, "raman_active": false, "kinetic_energy": "O 54%, Fe 36%"}, {"frequency_cm-1": 358, "symmetry": "Ag", "relative_intensity": null, "raman_active": true, "kinetic_energy": "O 70%, Fe 24%"}, {"frequency_cm-1": 379, "symmetry": "Ag", "relative_intensity": null, "raman_active": true, "kinetic_energy": "O 67%, Fe 26%"}, {"frequency_cm-1": 381, "symmetry": "Au", "relative_intensity": 3, "raman_active": false, "kinetic_energy": "O 86%", "motion": "bends PO₄ groups"}, {"frequency_cm-1": 381, "symmetry": "Ag", "relative_intensity": null, "raman_active": true, "kinetic_energy": "O 89%"}, {"frequency_cm-1": 387, "symmetry": "Au", "relative_intensity": 11, "raman_active": false, "kinetic_energy": "O 72%, Fe 26%"}, {"frequency_cm-1": 398, "symmetry": "Au", "relative_intensity": 6, "raman_active": false, "kinetic_energy": "O 84%", "motion": "bends PO₄ groups"}, {"frequency_cm-1": 402, "symmetry": "Au", "relative_intensity": 3, "raman_active": false, "kinetic_energy": "O 97%", "motion": "bends PO₄ groups"}, {"frequency_cm-1": 402, "symmetry": "Ag", "relative_intensity": null, "raman_active": true, "kinetic_energy": "O 91%", "motion": "bends PO₄ groups"}, {"frequency_cm-1": 411, "symmetry": "Ag", "relative_intensity": null, "raman_active": true, "kinetic_energy": "O 91%", "motion": "bends PO₄ groups"}, {"frequency_cm-1": 413, "symmetry": "Au", "relative_intensity": 0, "raman_active": false, "kinetic_energy": "O 90%", "motion": "bends PO₄ groups"}, {"frequency_cm-1": 418, "symmetry": "Ag", "relative_intensity": null, "raman_active": true, "kinetic_energy": "O 81%"}, {"frequency_cm-1": 421, "symmetry": "Au", "relative_intensity": 11, "raman_active": false, "kinetic_energy": "O 76%, Fe 16%"}, {"frequency_cm-1": 429, "symmetry": "Ag", "relative_intensity": null, "raman_active": true, "kinetic_energy": "O 92%", "motion": "bends PO₄ groups"}, {"frequency_cm-1": 430, "symmetry": "Ag", "relative_intensity": null, "raman_active": true, "kinetic_energy": "O 74%"}, {"frequency_cm-1": 437, "symmetry": "Au", "relative_intensity": 2, "raman_active": false, "kinetic_energy": "O 92%", "motion": "bends PO₄ groups"}, {"frequency_cm-1": 444, "symmetry": "Au", "relative_intensity": 4, "raman_active": false, "kinetic_energy": "O 87%", "motion": "bends PO₄ groups"}, {"frequency_cm-1": 448, "symmetry": "Ag", "relative_intensity": null, "raman_active": true, "kinetic_energy": "O 87%", "motion": "bends PO₄ groups"}, {"frequency_cm-1": 457, "symmetry": "Ag", "relative_intensity": null, "raman_active": true, "kinetic_energy": "O 93%", "motion": "bends PO₄ groups"}, {"frequency_cm-1": 462, "symmetry": "Au", "relative_intensity": 2, "raman_active": false, "kinetic_energy": "O 86%", "motion": "bends PO₄ groups"}, {"frequency_cm-1": 466, "symmetry": "Ag", "relative_intensity": null, "raman_active": true, "kinetic_energy": "O 86%", "motion": "bends PO₄ groups"}, {"frequency_cm-1": 471, "symmetry": "Ag", "relative_intensity": null, "raman_active": true, "kinetic_energy": "O 86%", "motion": "bends PO₄ groups"}, {"frequency_cm-1": 473, "symmetry": "Au", "relative_intensity": 2, "raman_active": false, "kinetic_energy": "O 88%", "motion": "bends PO₄ groups"}, {"frequency_cm-1": 490, "symmetry": "Au", "relative_intensity": 9, "raman_active": false, "kinetic_energy": "O 81%, P 16%"}, {"frequency_cm-1": 522, "symmetry": "Au", "relative_intensity": 17, "raman_active": false, "kinetic_energy": "O 72%, P 27%", "motion": "bends PO₄ groups"}, {"frequency_cm-1": 532, "symmetry": "Ag", "relative_intensity": null, "raman_active": true, "kinetic_energy": "O 74%, P 25%", "motion": "bends PO₄ groups"}, {"frequency_cm-1": 538, "symmetry": "Ag", "relative_intensity": null, "raman_active": true, "kinetic_energy": "O 73%, P 24%", "motion": "bends PO₄ groups"}, {"frequency_cm-1": 540, "symmetry": "Au", "relative_intensity": 1, "raman_active": false, "kinetic_energy": "O 74%, P 23%", "motion": "bends PO₄ groups"}, {"frequency_cm-1": 543, "symmetry": "Au", "relative_intensity": 2, "raman_active": false, "kinetic_energy": "O 77%, P 21%", "motion": "bends PO₄ groups"}, {"frequency_cm-1": 548, "symmetry": "Ag", "relative_intensity": null, "raman_active": true, "kinetic_energy": "O 72%, P 26%", "motion": "bends PO₄ groups"}, {"frequency_cm-1": 549, "symmetry": "Au", "relative_intensity": 2, "raman_active": false, "kinetic_energy": "O 77%, P 20%", "motion": "bends PO₄ groups"}, {"frequency_cm-1": 554, "symmetry": "Ag", "relative_intensity": null, "raman_active": true, "kinetic_energy": "O 79%, P 20%", "motion": "bends PO₄ groups"}, {"frequency_cm-1": 568, "symmetry": "Au", "relative_intensity": 19, "raman_active": false, "kinetic_energy": "O 83%", "motion": "bends PO₄ groups"}, {"frequency_cm-1": 578, "symmetry": "Au", "relative_intensity": 0, "raman_active": false, "kinetic_energy": "O 72%, P 26%", "motion": "bends PO₄ groups"}, {"frequency_cm-1": 581, "symmetry": "Ag", "relative_intensity": null, "raman_active": true, "kinetic_energy": "O 70%, P 28%", "motion": "bends PO₄ groups"}, {"frequency_cm-1": 583, "symmetry": "Ag", "relative_intensity": null, "raman_active": true, "kinetic_energy": "O 73%, P 25%", "motion": "bends PO₄ groups"}, {"frequency_cm-1": 587, "symmetry": "Ag", "relative_intensity": null, "raman_active": true, "kinetic_energy": "O 73%, P 23%", "motion": "bends PO₄ groups"}, {"frequency_cm-1": 590, "symmetry": "Au", "relative_intensity": 2, "raman_active": false, "kinetic_energy": "O 73%, P 23%", "motion": "bends PO₄ groups"}, {"frequency_cm-1": 591, "symmetry": "Au", "relative_intensity": 6, "raman_active": false, "kinetic_energy": "O 73%, P 23%", "motion": "bends PO₄ groups"}, {"frequency_cm-1": 596, "symmetry": "Au", "relative_intensity": 2, "raman_active": false, "kinetic_energy": "O 71%, P 24%", "motion": "bends PO₄ groups"}, {"frequency_cm-1": 598, "symmetry": "Ag", "relative_intensity": null, "raman_active": true, "kinetic_energy": "O 72%, P 26%", "motion": "bends PO₄ groups"}, {"frequency_cm-1": 608, "symmetry": "Ag", "relative_intensity": null, "raman_active": true, "kinetic_energy": "O 70%, P 25%", "motion": "bends PO₄ groups"}, {"frequency_cm-1": 610, "symmetry": "Au", "relative_intensity": 2, "raman_active": false, "kinetic_energy": "O 68%, P 26%", "motion": "bends PO₄ groups"}, {"frequency_cm-1": 615, "symmetry": "Ag", "relative_intensity": null, "raman_active": true, "kinetic_energy": "O 71%, P 24%", "motion": "bends PO₄ groups"}, {"frequency_cm-1": 620, "symmetry": "Au", "relative_intensity": 2, "raman_active": false, "kinetic_energy": "O 72%, P 23%", "motion": "bends PO₄ groups"}, {"frequency_cm-1": 630, "symmetry": "Au", "relative_intensity": 4, "raman_active": false, "kinetic_energy": "O 79%, P 16%", "motion": "bends PO₄ groups"}, {"frequency_cm-1": 634, "symmetry": "Ag", "relative_intensity": null, "raman_active": true, "kinetic_energy": "O 77%, P 18%", "motion": "bends PO₄ groups"}, {"frequency_cm-1": 636, "symmetry": "Au", "relative_intensity": 3, "raman_active": false, "kinetic_energy": "O 67%, P 26%", "motion": "bends PO₄ groups"}, {"frequency_cm-1": 644, "symmetry": "Ag", "relative_intensity": null, "raman_active": true, "kinetic_energy": "O 70%, P 22%", "motion": "bends PO₄ groups"}, {"frequency_cm-1": 655, "symmetry": "Ag", "relative_intensity": null, "raman_active": true, "kinetic_energy": "O 91%", "motion": "stretches Fe–O"}, {"frequency_cm-1": 945, "symmetry": "Ag", "relative_intensity": null, "raman_active": true, "kinetic_energy": "O 71%, P 28%", "motion": "stretches P–O antisymmetrically"}, {"frequency_cm-1": 946, "symmetry": "Au", "relative_intensity": 23, "raman_active": false, "kinetic_energy": "O 84%, P 16%", "motion": "stretches P–O"}, {"frequency_cm-1": 947, "symmetry": "Au", "relative_intensity": 67, "raman_active": false, "kinetic_energy": "O 71%, P 29%", "motion": "stretches P–O antisymmetrically"}, {"frequency_cm-1": 948, "symmetry": "Ag", "relative_intensity": null, "raman_active": true, "kinetic_energy": "O 82%, P 17%", "motion": "stretches P–O"}, {"frequency_cm-1": 959, "symmetry": "Ag", "relative_intensity": null, "raman_active": true, "kinetic_energy": "O 69%, P 30%", "motion": "stretches P–O antisymmetrically"}, {"frequency_cm-1": 964, "symmetry": "Au", "relative_intensity": 4, "raman_active": false, "kinetic_energy": "O 79%, P 21%", "motion": "stretches P–O"}, {"frequency_cm-1": 966, "symmetry": "Ag", "relative_intensity": null, "raman_active": true, "kinetic_energy": "O 80%, P 19%", "motion": "stretches P–O"}, {"frequency_cm-1": 971, "symmetry": "Au", "relative_intensity": 45, "raman_active": false, "kinetic_energy": "O 74%, P 26%", "motion": "stretches P–O"}, {"frequency_cm-1": 976, "symmetry": "Au", "relative_intensity": 25, "raman_active": false, "kinetic_energy": "O 83%, P 17%", "motion": "stretches P–O"}, {"frequency_cm-1": 978, "symmetry": "Ag", "relative_intensity": null, "raman_active": true, "kinetic_energy": "O 82%, P 18%", "motion": "stretches P–O"}, {"frequency_cm-1": 986, "symmetry": "Au", "relative_intensity": 11, "raman_active": false, "kinetic_energy": "O 75%, P 24%", "motion": "stretches P–O"}, {"frequency_cm-1": 988, "symmetry": "Ag", "relative_intensity": null, "raman_active": true, "kinetic_energy": "O 68%, P 31%", "motion": "stretches P–O antisymmetrically"}, {"frequency_cm-1": 1003, "symmetry": "Ag", "relative_intensity": null, "raman_active": true, "kinetic_energy": "O 73%, P 26%", "motion": "stretches P–O"}, {"frequency_cm-1": 1004, "symmetry": "Au", "relative_intensity": 43, "raman_active": false, "kinetic_energy": "O 76%, P 23%", "motion": "stretches P–O"}, {"frequency_cm-1": 1012, "symmetry": "Au", "relative_intensity": 19, "raman_active": false, "kinetic_energy": "O 69%, P 31%", "motion": "stretches P–O antisymmetrically"}, {"frequency_cm-1": 1013, "symmetry": "Ag", "relative_intensity": null, "raman_active": true, "kinetic_energy": "O 76%, P 23%", "motion": "stretches P–O"}, {"frequency_cm-1": 1017, "symmetry": "Au", "relative_intensity": 64, "raman_active": false, "kinetic_energy": "O 63%, P 37%", "motion": "stretches P–O antisymmetrically"}, {"frequency_cm-1": 1024, "symmetry": "Ag", "relative_intensity": null, "raman_active": true, "kinetic_energy": "O 71%, P 28%", "motion": "stretches P–O antisymmetrically"}, {"frequency_cm-1": 1025, "symmetry": "Au", "relative_intensity": 19, "raman_active": false, "kinetic_energy": "O 62%, P 37%", "motion": "stretches P–O antisymmetrically"}, {"frequency_cm-1": 1027, "symmetry": "Ag", "relative_intensity": null, "raman_active": true, "kinetic_energy": "O 68%, P 32%", "motion": "stretches P–O antisymmetrically"}, {"frequency_cm-1": 1028, "symmetry": "Ag", "relative_intensity": null, "raman_active": true, "kinetic_energy": "O 59%, P 41%", "motion": "stretches P–O antisymmetrically"}, {"frequency_cm-1": 1033, "symmetry": "Au", "relative_intensity": 100, "raman_active": false, "kinetic_energy": "O 64%, P 36%", "motion": "stretches P–O antisymmetrically"}, {"frequency_cm-1": 1038, "symmetry": "Au", "relative_intensity": 43, "raman_active": false, "kinetic_energy": "O 62%, P 38%", "motion": "stretches P–O antisymmetrically"}, {"frequency_cm-1": 1043, "symmetry": "Ag", "relative_intensity": null, "raman_active": true, "kinetic_energy": "O 61%, P 39%", "motion": "stretches P–O antisymmetrically"}, {"frequency_cm-1": 1051, "symmetry": "Au", "relative_intensity": 13, "raman_active": false, "kinetic_energy": "O 59%, P 41%", "motion": "stretches P–O antisymmetrically"}, {"frequency_cm-1": 1051, "symmetry": "Ag", "relative_intensity": null, "raman_active": true, "kinetic_energy": "O 60%, P 40%", "motion": "stretches P–O antisymmetrically"}, {"frequency_cm-1": 1067, "symmetry": "Au", "relative_intensity": 18, "raman_active": false, "kinetic_energy": "O 61%, P 39%", "motion": "stretches P–O antisymmetrically"}, {"frequency_cm-1": 1074, "symmetry": "Ag", "relative_intensity": null, "raman_active": true, "kinetic_energy": "O 62%, P 37%", "motion": "stretches P–O antisymmetrically"}, {"frequency_cm-1": 1082, "symmetry": "Au", "relative_intensity": 6, "raman_active": false, "kinetic_energy": "O 59%, P 41%", "motion": "stretches P–O antisymmetrically"}, {"frequency_cm-1": 1135, "symmetry": "Ag", "relative_intensity": null, "raman_active": true, "kinetic_energy": "O 61%, P 39%", "motion": "stretches P–O antisymmetrically"}, {"frequency_cm-1": 1153, "symmetry": "Ag", "relative_intensity": null, "raman_active": true, "kinetic_energy": "O 64%, P 36%", "motion": "stretches P–O antisymmetrically"}, {"frequency_cm-1": 1162, "symmetry": "Au", "relative_intensity": 6, "raman_active": false, "kinetic_energy": "O 65%, P 35%", "motion": "stretches P–O antisymmetrically"}]}, "ground_state": {"method": "r²SCAN+U", "program": "dft", "energy_above_hull_meV_per_atom": 0, "magnetic_order": "ferrimagnetic", "kind_of_order_is_decided_in_this_method": false}, "notes_on_the_results": {"notes": ["The Born charges, as means over directions and each element's atoms, are 1.28 for Rb, 4.29 for Gd, 3.38 for Fe, 3.76 for P and −1.87 for O. A line's dipole needn't follow from the mean Born charges, since their principal values run from 0.87 to 1.71 for Rb, from 2.41 to 4.32 for Fe, from 2.67 to 4.94 for P and from −3.94 to −0.90 for O.", "The remaining notes are on the crystal's structure and ground state.", "The magnetic order is undecided, since the lowest states are too close to rank with confidence."]}, "run_times": {"this_property": ["r²SCAN+U finite-difference Γ-point phonons with their ground state (56 atoms, 3×3×3 k-mesh, spin-polarised): 2.7 h on 16 vCPUs (AMD EPYC).", "r²SCAN+U single point with Berry-phase polarisation, 337 runs (56 atoms, 36 k-points, spin-polarised): 47 s to 5.3 min each on 16 vCPUs, summing to 8.0 h.", "HSE06 single point (56 atoms, 8 k-points, spin-polarised): 9.7 min on 16 vCPUs (Intel Xeon).", "HSE06 DFPT permittivity and Born charges with their ground state (56 atoms, 8 k-points, further k-points of its own for the field's response, spin-polarised): 19 min on 32 vCPUs (AMD EPYC).", "Together these used 184 vCPU-hours."]}}